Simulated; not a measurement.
{"step": "CHCHCC* → CHCHC* + C*", "face": "β-Mo₂N(001)", "about": "Part of a network of reactions for the thermal atomic layer deposition of Mo2N on itself. The slab was cut from the crystal at rev-vdW-DF2's lattice (a = 4.244, c = 7.987 Å), and is 10.3 Å thick, with its lowest 67% of atoms held and Mo and N outermost. In rev-vdW-DF2 it had the lowest surface energy of 12 endings with the film's own formula, of 8 low-index faces that aren't polar, each in its smallest cell. In rev-vdW-DF2's tests of this slab with Cl, CO and an adatom, a finer k-mesh than the energies' moved an energy of adsorption by up to 0.03 eV (1.3%), a wider cell (where the site was the same) by 0.01 eV (0.4%), and more held layers by 0.01 eV (0.6%), where the percentages are of those energies' mean size. In rev-vdW-DF2 3.5% of the bulk crystal's phonon modes are imaginary, down to 125i cm⁻¹, so it may distort, though this slab didn't. By that functional's static energies this ending would take up more N wherever the film is stable, so a lone fragment here binds to a face that would probably be partly covered. Vibrations are taken on a rigid slab, so by the reduced mass the stretch of a bond to one of its N, other than H's, can be a quarter or more too low. The film is taken to be this form of the crystal, though it may grow in another, or be amorphous.", "method": "Plane-wave PAW DFT in our DFT code. rev-vdW-DF2 made the structures and vibrations, from starts that learned potentials proposed, and r²SCAN+rVV10, optB88-vdW and RPBE are single points on those structures. optB88-vdW is close kin to rev-vdW-DF2, so their agreement shows little, and RPBE has no dispersion, so it binds large fragments too weakly. A star marks what is adsorbed. Each fragment is alone in its cell on a clean face, where a film that grows is crowded and rough. Energies are electronic, with no zero-point energy unless they say so. The slab is Mo72N36, with its lowest 72 atoms held, in a cell of 1.08 nm² by 27.5 Å, with a dipole correction. Its k-mesh is 2×2 shifted for structures and 3×3 shifted for energies, which are extrapolated from a Gaussian smearing of 0.2 eV. Each energy had a search for lower electronic states. rev-vdW-DF2's also tested for a magnet, and the other methods have spin only where it found one. Wavenumbers are with the slab held still, so by the reduced mass the stretch of a bond to one of its atoms is too low, by up to about half where that atom is much the lighter. Reactants and products are each at their lowest found, and apart, from runs that aren't among those timed here. Atoms count as bonded within 1.22 times the sum of their covalent radii plus 0.1 Å, and hollows of different stacking aren't told apart.", "search": "The learned potential PET-MAD began 18 scans and 40 guesses with the bonds half made, and refined the lowest, which it also tried at 24 other places. Another learned potential climbed from 32 copies of the lowest tops. DFT tried 2 of the lowest paths, and a lower one may exist. Moves between sites and conformers are taken to be faster than the step. One calculator jumped between all these structures, which is the likely cause of any warning on its trajectory's energy.", "known_errors": ["Against 15 barriers of small molecules on Ru, Rh, Ir and NiAl, derived from measurements (three are those of functionals that match molecular beams, one of them RPBE), the mean absolute error was 0.41 eV (46% of the mean size) in rev-vdW-DF2, 0.50 (55%) in r²SCAN+rVV10, 0.35 (39%) in optB88-vdW and 0.16 (18%) in RPBE. On average rev-vdW-DF2 put the 7 from the gas 0.56 eV (77%) too low, the 5 splittings on the surface 0.29 eV (31%) too low and the 3 recombinations 0.28 eV (22%) too high. In rev-vdW-DF2, 29 differences between them of over 0.2 eV (0.87 on average) were 58% off, and 86% had the right sign. So rev-vdW-DF2 missed our pass mark (0.2 eV and 25%, with differences under 50% off and 85% right in sign). RPBE met it. Trends between faces are barely tested. No measured case had a halogen, a precursor or a large ligand, or was on Mo or a silicide.", "A random 162 steps were searched again on PET-MAD alone, about three times as hard and from another seed. In rev-vdW-DF2 its top was over 0.1 eV lower (about 14% of a typical barrier) in 24, and that much higher in 11. Only 10 of the lower ones were converged saddles that lead to the products, and those were at most 0.5 eV lower.", "As a test of the program alone, VASP made r²SCAN+rVV10 single points on the same structures for 1099 steps of smaller fragments without spin. Its barriers differed from our DFT code's by a mean 0.004 eV (0.6% of their mean size), and by at most 0.03."], "outcome": "The top is a saddle that was converged on DFT's forces, with a negative curvature along its mode. DFT relaxations from its two sides gave the structures before and after it. Those could stop at 0.05 eV/Å, so either may be a shelf and no true minimum.", "top_above_the_reactants_eV": {"rev-vdW-DF2": 1.24, "r²SCAN+rVV10": 1.29, "optB88-vdW": 1.32, "RPBE": 1.32, "range": "0.08 eV, 6% of their mean size (0.08 eV without RPBE)"}, "reaction_energy_eV": {"rev-vdW-DF2": -0.28, "r²SCAN+rVV10": -0.17, "optB88-vdW": -0.25, "RPBE": -0.31, "range": "0.14 eV, 55% of their mean size (0.11 eV without RPBE)", "signs": "agree"}, "rates": {"about": "By transition-state theory, at kT/h over the highest in free energy of the top and the two sides, with no tunnelling, diffusion or count of equivalent paths. Where two fragments meet, a constant is per site, and is to be multiplied by both coverages. The adsorbate's atoms vibrate harmonically on a rigid slab, with imaginary modes and those under 50 cm⁻¹ raised to that, which understates the entropy of what is loosely bound.", "°C": [200, 300, 400], "forward": {"rev-vdW-DF2_zero_point_change_to_the_top_eV": -0.03, "rev-vdW-DF2_prefactor_over_the_top_at_300_°C_per_s": "5.2e+12", "log10_rate_constant_per_s": {"rev-vdW-DF2": [-0.2, 2.0, 3.7], "r²SCAN+rVV10": [-0.7, 1.7, 3.3], "optB88-vdW": [-1.1, 1.4, 3.1], "RPBE": [-1.0, 1.4, 3.1], "range": [0.9, 0.6, 0.6], "range_without_RPBE": [0.9, 0.6, 0.6]}}, "backward": {"rev-vdW-DF2_zero_point_change_to_the_top_eV": 0.03, "rev-vdW-DF2_prefactor_over_the_top_at_300_°C_per_s": "1.8e+12", "log10_rate_constant_per_s": {"rev-vdW-DF2": [-4.2, -1.4, 0.6], "r²SCAN+rVV10": [-3.5, -0.8, 1.1], "optB88-vdW": [-4.8, -1.8, 0.2], "RPBE": [-5.4, -2.3, -0.2], "range": [1.9, 1.5, 1.3], "range_without_RPBE": [1.3, 1.0, 0.9]}}}, "in_rev-vdW-DF2": {"apart": {"CHCHCC*": "C to 4 Mo; C to 2 Mo (×2); C to 1 Mo", "C*": "C to 5 Mo", "CHCHC*": "C to 4 Mo; C to 1 Mo"}, "along_the_path": {"before": {"eV_against_the_top_on_the_structures_mesh": -0.08, "parting_C1–C2_Å": 1.57, "bonded": "C to 5 Mo; C to 2 Mo and 1 N; C to 1 Mo; C to 2 Mo"}, "top": {"eV_against_the_top_on_the_structures_mesh": 0.0, "parting_C1–C2_Å": 1.86, "bonded": "C to 5 Mo; C to 2 Mo and 1 N; C to 1 Mo; C to 2 Mo"}, "after": {"eV_against_the_top_on_the_structures_mesh": -0.84, "parting_C1–C2_Å": 2.7, "bonded": "C to 5 Mo; C to 2 Mo and 1 N; C to 1 Mo; C to 2 Mo"}}, "at_the_top": {"bonds_to_the_slab_Å": {"C1–Mo(s)": [2.17, 2.18, 2.22, 2.22, 2.26], "C2–N(s)": [1.46], "C2–Mo(s)": [2.15, 2.18], "C3–Mo(s)": [2.27], "C5–Mo(s)": [2.14, 2.42]}, "own_bonds_Å": {"C1–C2": 1.86, "C2–C3": 1.45, "C3–H4": 1.09, "C3–C5": 1.43, "C5–H6": 1.1}, "bader_charge_e": -1.66, "bader_charges_e": {"C1": -1.07, "C2": -0.08, "C3": -0.12, "H4": 0.05, "C5": -0.45, "H6": 0.01}, "work_function_eV": {"clean": 4.15, "with_it": 4.08}, "d_band_centre_of_the_bonded_atoms_when_clean_eV": -0.33, "largest_move_of_a_slab_atom_Å": 0.42, "wavenumbers_cm-1": "160i 226 303 393 437 480 498 547 591 717 767 867 1032 1128 1193 1298 2979 3073", "structure_Å": "C1 0.00 0.00 0.08; C2 -1.65 0.06 0.93; C3 -1.84 -1.04 1.86; H4 -1.16 -1.15 2.72; C5 -2.91 -1.93 1.55; H6 -2.98 -2.79 2.23; Mo(s) 0.29 -0.07 -2.11; Mo(s) -1.26 -1.76 -0.21; Mo(s) 1.67 1.36 -0.21; Mo(s) -1.27 1.85 -0.20; Mo(s) 1.68 -1.41 -0.26; N(s) -2.73 0.04 -0.07; Mo(s) -4.13 -1.64 -0.18"}}, "run_times": ["a search for a fragment's poses with the learned potential PET-MAD (114 atoms): 690 s on 16 vCPUs (AMD EPYC).", "a search for a step's saddles with the learned potential PET-MAD (114 atoms): 571 s on 16 vCPUs (AMD EPYC).", "rev-vdW-DF2 search for a saddle and its ends in our DFT code, with the learned potential PET-MAD choosing the steps (114 atoms): 1,005 s on 16 vCPUs (Intel Xeon).", "rev-vdW-DF2 relaxation of a slab in our DFT code (108 atoms): 56 s on 16 vCPUs (AMD EPYC).", "rev-vdW-DF2 single point on a slab in our DFT code, with a search for lower electronic states, 3 runs (108 to 114 atoms): 31 to 1,487 s each on 16 vCPUs (AMD EPYC, Intel Xeon).", "r²SCAN+rVV10 single point on a slab in our DFT code, with a search for lower electronic states, 2 runs (108 to 114 atoms): 227 to 242 s each on 16 vCPUs (AMD EPYC).", "optB88-vdW single point on a slab in our DFT code, with a search for lower electronic states, 2 runs (108 to 114 atoms): 95 to 123 s each on 16 vCPUs (AMD EPYC, Intel Xeon).", "RPBE single point on a slab in our DFT code, with a search for lower electronic states, 2 runs (108 to 114 atoms): 84 to 122 s each on 16 vCPUs (AMD EPYC, Intel Xeon).", "searches for saddles and their ends with a learned potential, and not DFT (114 atoms): 39 s on one shared H100.", "rev-vdW-DF2 force constants of an adsorbate by finite differences in our DFT code (114 atoms): 978 s on 16 vCPUs (AMD EPYC)."]}